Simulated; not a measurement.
{"formula": "LaPd3O4", "space_group": "Pm-3n", "property": "plasma frequency and Fermi velocity", "method": {"name": "r²SCAN", "program": "The DFT code and BoltzTraP2 26.3.1", "known_error": "In our tests on 28 metals, its plasma frequencies missed the measured ones by 13% in the median and were mostly too high, most of all in the magnets Fe and FeSn, at 1.7 and 2.6 times the measured."}, "notes": ["BoltzTraP2 interpolated the bands from 650 irreducible k-points. The sums over the Fermi surface are at 300 K, without spin–orbit coupling. The plasma frequency is Drude's, unscreened. All electrons are taken to have one mean free path λ, which isn't calculated. Correlations that make electrons heavier are left out."], "structure": {"cell": {"a": 5.914}, "sites": [["La", "2a", 0, 0, 0], ["Pd", "6c", 0.25, 0, 0.5], ["O", "8e", 0.25, 0.25, 0.25]], "relaxed_in": "r²SCAN", "starting_structure": "a calculated one from the Alexandria database"}, "values": {"plasma_frequency_eV": 2.37, "rms_fermi_velocity_1e5_m_per_s": 2.59, "resistivity_times_mean_free_path_1e-16_ohm_m2": 24.6}, "ground_state": {"method": "r²SCAN", "program": "dft", "energy_above_hull_meV_per_atom": 31, "magnetic_order": "none"}, "notes_on_the_results": {"notes": ["On their own k-mesh, these sums have 0.41 states per eV and atom at the Fermi level."]}, "run_times": {"this_property": ["r²SCAN single point with band energies (16 atoms, 256 k-points, bands at 28 k-points): 19 s on 4 vCPUs (AMD EPYC).", "r²SCAN single point with band energies, 9 runs (16 atoms, 256 k-points): from 8 s (bands at 56 k-points) to 27 s (bands at 320 k-points) on 16 vCPUs (AMD EPYC), summing to 2.7 min.", "BoltzTraP2, band interpolation and Boltzmann transport, 5 runs (16 atoms): from 4 s (8 bands, 56 irreducible k-points) to 13 s (8 bands, 650 irreducible k-points) on 4 vCPUs (AMD EPYC), summing to 32 s.", "Together these used 47 vCPU-minutes."]}}